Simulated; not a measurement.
{"formula": "CeVO4", "space_group": "I4_1/amd", "property": "relaxed structure and ground state", "method": {"name": "r²SCAN", "program": "dft", "in_general": "The crystal is relaxed with density functional theory in a plane-wave PAW code, using r²SCAN, a meta-GGA functional, with spin. DFT starts from a learned potential's guess (PET-MAD or PET-OMat) where that lies near the starting structure, and from the starting structure too where the guess goes far. A few collinear magnetic orders are tried wherever a moment survives, and the relaxation keeps the starting symmetry unless such an order lowers it. All this is at 0 K, for perfectly ordered crystals, without zero-point energy, spin–orbit coupling, a Hubbard U or long-range dispersion forces.", "caveats": ["The ground state's runs didn't search the filling of the open d or f shell, so a state of lower energy, perhaps with a gap, may have been missed."]}, "notes": ["r²SCAN leaves the 4f electron of trivalent Ce at the Fermi level, which can make an insulator a metal. A partly filled 4f shell has several states in r²SCAN, and a calculation can end in one that is up to 0.1 eV per atom above the lowest."], "caution": "Some of these results are doubtful; see the notes after them.", "structure": {"origin_choice": 2, "cell": {"a": 7.387, "c": 6.464}, "sites": [["Ce", "4a", 0, 0.75, 0.125], ["V", "4b", 0, 0.25, 0.375], ["O", "16h", 0, 0.0711, 0.2058]], "relaxed_in": "r²SCAN", "starting_structure": "a measured one from the Crystallography Open Database", "before_relaxation": {"space_group": "I4_1/amd", "origin_choice": 2, "cell": {"a": 7.383, "c": 6.485}, "sites": [["Ce", "4a", 0, 0.75, 0.125], ["V", "4b", 0, 0.25, 0.375], ["O", "16h", 0, 0.0717, 0.2066]]}}, "values": {"volume_Å3_per_atom": 14.7, "density_g_per_cm3": 4.8, "formation_energy_eV_per_atom": -3.245, "cohesive_energy_eV_per_atom": 6.58, "band_gap_eV": 0.0, "magnetic_order": "ferromagnetic", "net_spin_moment_μB_per_formula_unit": 1.0, "largest_atomic_spin_moment_μB": 0.86}, "measured": ["Measured at an unlisted temperature: a = 7.383 Å and c = 6.485 Å (Zeitschrift für Naturforschung B 45, 598, 1990; COD 7223689). The relaxed volume is 0.2% smaller. In the measured cell, the relaxed fractional coordinates put every atom within 0.01 Å of its measured place."], "notes_on_the_results": {"notes": ["Relaxed CeVO₄: space group I4_1/amd, 12 atoms in the primitive cell, 14.70 Å³ per atom, 4.80 g/cm³", "Neighbours: Ce has 8 O (4 at 2.43 and 4 at 2.51 Å) [distorted CeO₈ triangular dodecahedron]. V has 4 O at 1.72 Å [VO₄ tetrahedron, angles 101 to 114°]. O has 1 V at 1.72 Å and 2 Ce at 2.43 and 2.51 Å. The shortest Ce–V distance is 3.23 Å.", "Formation energy: −3.245 eV per atom, from fcc Ce (space group Fm-3m), bcc V (space group Im-3m) and O₂ molecules.", "Magnetism: undecided, since the states that were compared may fill their orbitals differently. The results here are for the one that ends lowest, which is ferromagnetic, with a net moment of 1.00 μB per formula unit (μ₀M = 0.132 T). The moments within atomic spheres, whose radii are about 0.4 of each atom's shortest bond and so grow with it, are Ce 0.86, V 0.07 μB.", "This is the lowest state found from ten collinear starts. On the structure relaxed from parallel spins, rougher runs with fewer k-points give the states these energies in meV per Ce, by the share of Ce–Ce pairs that are opposed: half at 4.03 Å and none at 7.39 Å, −36; all at 4.03 Å and none at 7.39 Å, −34; 3/4 at 4.03 Å and none at 7.39 Å, −34; 3/4 at 4.03 Å and half at 7.39 Å, −34; parallel, 0. With each relaxed and with the full k-points, the best other state lies 128 meV per Ce higher. The list leaves out further states, from +0.7 up.", "In our runs on such 4f spins, the parallel order and the best opposed one mostly lie within a few meV, so a difference this large probably comes from another filling of the 4f orbitals. It isn't counted as a coupling of the spins, and the order is in doubt.", "The list's differences are far larger than the final runs', so its states probably have other fillings of the orbitals, and those differences aren't couplings of the spins.", "Band gap (r²SCAN): none, or under 0.05 eV, as the valence and conduction bands touch or nearly do. The density of states at the Fermi level, averaged over about 0.1 eV, is 0.11 per eV per atom. Its spin polarisation is 83%, in favour of the majority spin. It is on the verge of being a half-metal, and isn't counted as one: the minority spin has a gap of 3.52 eV, with the Fermi level within 0.05 eV of its upper edge."], "on_the_method": {"caveats": ["In our runs on such 4f spins, the parallel order and the best opposed one mostly lie within a few meV, so a difference this large probably comes from another filling of the 4f orbitals. It isn't counted as a coupling of the spins, and the order is in doubt."]}}, "run_times": {"this_calculation": ["r²SCAN single point, 10 runs: from 7 s (12 atoms, 5×5×5 k-mesh, light settings) to 2.1 min (24 atoms, 48 k-points, spin-polarised, light settings) on 4 vCPUs (AMD EPYC), summing to 6.3 min.", "r²SCAN single point, 7 runs (spin-polarised): from 24 s (24 atoms, 64 k-points, light settings) to 6.5 min (24 atoms, 250 k-points) on 16 vCPUs, summing to 14 min.", "r²SCAN relaxation, 3 runs (spin-polarised): from 49 s (12 atoms, 6×6×6 k-mesh, 5 steps) to 7.4 min (24 atoms, 108 k-points, 6 steps) on 16 vCPUs, summing to 11 min.", "r²SCAN relaxation (24 atoms, 250 k-points, spin-polarised, 7 steps): 5.5 min on 32 vCPUs (AMD EPYC).", "r²SCAN single point with band energies, 4 runs (12 atoms, 8×8×8 k-mesh, spin-polarised): from 16 s (bands at 24 k-points) to 43 s (bands at 146 k-points) on 16 vCPUs (AMD EPYC), summing to 1.9 min.", "Together these used 11 vCPU-hours."]}}